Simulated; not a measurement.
{"formula": "PtGeSe4", "space_group": "C2/m", "property": "lattice thermal conductivity", "of": {"temperature_K": 600}, "method": {"name": "the phonons' Boltzmann equation with three-phonon, four-phonon and isotope scattering, and wave-like tunnelling between branches, on forces from r²SCAN+rVV10", "program": "The DFT code, phono3py 4.13 and FourPhonon 1.3, with our own scripts for the force constants", "known_error": "In our test of r²SCAN+rVV10 near 300 K on 14 crystals of layers or chains, and none of molecules, it was typically a factor of 1.4 from the measured value, and mostly too high."}, "notes": ["The crystal is taken as perfectly ordered, and any mixing of its elements on one kind of site, as in a solid solution, would usually lower the conductivity, and greatly if their masses differ widely.", "The conductivity is a mean over directions, for the perfect lattice as it is at 0 K, whether or not that survives to this temperature.", "The force constants were fitted to the forces in 244 randomly displaced supercells, with Born charges found by perturbation theory with r²SCAN.", "Across weak bonds the value is the least sure: in three layered crystals, other random supercells moved it by 11 to 24%, and the ratio of the best direction to the worst by up to 37%.", "The strongest bonds set the cubic forces' share, which says little of a loosely held atom.", "The carriers' medians are weighted by the heat that each mode carries, and that of the free path needn't be the product of the other two. These medians follow whichever modes still carry the heat, so more scattering can raise them.", "The carriers' speed along a direction is only its part that way, and the figures that name no direction are of the mean.", "Branches are counted from the lowest at each wavevector.", "The phonons' mesh has 2,090 wavevectors, and a listed mode's share of the heat is that of all its equivalent wavevectors together. The modes nearest Γ also stand for the longer waves that the mesh misses, so their shares, and those of the lowest frequencies, depend on the mesh.", "Tunnelling between branches is in the conductivity, and is left out of the shares of the heat and of the medians.", "The grains' walls are taken to scatter every phonon. The values by axis within one grain include tunnelling.", "An element's sites are numbered in the order in which the structure lists them.", "Wavevectors q are in the reciprocal axes of the conventional cell.", "The values leave out spin–orbit coupling."], "caution": "The crystal's structure or ground state is in some doubt; see the notes after the results.", "structure": {"cell": {"a": 11.786, "b": 3.66, "c": 6.29, "beta": 100.46}, "sites": [["Pt", "2a", 0, 0, 0], ["Ge", "2d", 0, 0.5, 0.5], ["Se", "4i", 0.124, 0, 0.368], ["Se", "4i", 0.382, 0, 0.1223]], "relaxed_in": "r²SCAN+rVV10", "starting_structure": "a calculated one from the Alexandria database"}, "values": {"conductivity_W_per_m_K": 7.0, "conductivity_by_axis_W_per_m_K": {"a": 1.2, "b": 10, "c": 10}, "principal_conductivities_W_per_m_K": [0.95, 10, 10], "isotopically_pure_conductivity_W_per_m_K": 7.2, "conductivity_in_100_nm_grains_W_per_m_K": 4.9, "conductivity_by_axis_within_one_100_nm_grain_W_per_m_K": {"a": 0.73, "b": 7.4, "c": 6.9}, "frequency_below_which_heat_is_carried_in_100_nm_grains_cm-1": {"50%": 67, "90%": 127}, "percent_of_heat_by_the_lowest_three_branches_in_100_nm_grains": 70, "lattice_thermal_diffusivity_mm2_per_s": 3.8, "isochoric_heat_capacity_MJ_per_m3_K": 1.84, "heat_carriers": {"median_free_path_nm": 30, "median_speed_km_per_s": 2.3, "median_lifetime_ps": 11, "percent_of_heat_capacity_that_carries_half_the_heat": 3.3}, "heat_carriers_along_the_best_direction": {"median_speed_km_per_s": 2.0, "median_lifetime_ps": 12, "percent_of_heat_capacity_that_carries_half_the_heat": 1.7}, "heat_carriers_along_the_worst_direction": {"median_speed_km_per_s": 1.2, "median_lifetime_ps": 46, "percent_of_heat_capacity_that_carries_half_the_heat": 0.12}, "frequency_below_which_heat_is_carried_cm-1": {"50%": 58, "90%": 118}, "percent_of_heat_by_frequency_cm-1": {"0 to 20": 8, "20 to 40": 21, "40 to 60": 22, "60 to 80": 18, "80 to 100": 13, "100 to 120": 8, "120 to 140": 5, "over 140": 5}, "percent_of_heat_by_branch": {"1": 17, "2": 25, "3": 34, "4": 10, "5": 8, "6": 2, "7 to 18": 4}, "modes_that_carry_the_most_heat": [{"branch": 3, "at": "q = (0, 0, 1/11)", "equivalent_wavevectors": 2, "frequency_cm-1": 23, "speed_km_per_s": 4.7, "lifetime_ps": 87, "percent_of_heat": 1.5}, {"branch": 3, "at": "q = (1/5, 0, −1/11)", "equivalent_wavevectors": 2, "frequency_cm-1": 24, "speed_km_per_s": 4.4, "lifetime_ps": 78, "percent_of_heat": 1.3}, {"branch": 3, "at": "q = (1/5, 1/19, 0)", "equivalent_wavevectors": 4, "frequency_cm-1": 23, "speed_km_per_s": 4.0, "lifetime_ps": 49, "percent_of_heat": 1.2}, {"branch": 3, "at": "q = (0, 1/19, 1/11)", "equivalent_wavevectors": 4, "frequency_cm-1": 32, "speed_km_per_s": 4.5, "lifetime_ps": 31, "percent_of_heat": 0.9}, {"branch": 3, "at": "q = (0, 1/19, 0)", "equivalent_wavevectors": 2, "frequency_cm-1": 21, "speed_km_per_s": 4.4, "lifetime_ps": 55, "percent_of_heat": 0.8}, {"branch": 2, "at": "q = (0, 1/19, 1/11)", "equivalent_wavevectors": 4, "frequency_cm-1": 19, "speed_km_per_s": 2.8, "lifetime_ps": 75, "percent_of_heat": 0.8}, {"branch": 2, "at": "q = (0, 1/19, 0)", "equivalent_wavevectors": 2, "frequency_cm-1": 14, "speed_km_per_s": 2.9, "lifetime_ps": 120, "percent_of_heat": 0.7}, {"branch": 3, "at": "q = (1/5, 0, 1/11)", "equivalent_wavevectors": 2, "frequency_cm-1": 25, "speed_km_per_s": 4.2, "lifetime_ps": 61, "percent_of_heat": 0.7}], "heat_capacity_weighted_anharmonic_linewidth_percent_of_frequency": 1.6, "cubic_forces_at_classical_thermal_displacements_percent_of_harmonic": 21, "four_phonon_percent_of_heat_carrying_phonons_scattering": 9, "tunnelling_percent_of_conductivity": 2}, "ground_state": {"method": "r²SCAN+rVV10", "program": "dft", "energy_above_hull_meV_per_atom": 0, "magnetic_order": "none"}, "notes_on_the_results": {"notes": ["The direction of the lowest principal value lies along the normal to b and c.", "The conductivity would be 12% higher without four-phonon scattering, and 7% lower in the relaxation-time approximation.", "Our own correction for the longest sound waves, which phono3py's mesh samples poorly, gives 6% of the conductivity.", "By the fitted force constants, the lowest optical mode at Γ is 101 cm⁻¹, with 51% of its kinetic energy on Se (34% on Se1 and 18% on Se2), 24% on Ge and 24% on Pt; and the lowest mode of the waves that double the cell, at the zone-boundary point q = (1, 0, 0), is 25 cm⁻¹, moving the atoms mostly along b, with 53% of its kinetic energy on Se (27% on Se1 and 26% on Se2), 34% on Pt and 13% on Ge. Under 40 cm⁻¹ the fit can be off by tens of cm⁻¹, and can hide a weak instability. A mode can be low because its atoms are heavy, so these shares needn't show which atom is held most loosely.", "A separate calculation of its harmonic spectrum, by frozen waves, found no imaginary mode at its own wavevectors.", "The remaining notes are on the crystal's structure and ground state.", "At its size, the gap in r²SCAN+rVV10 is typically 20 to 40% too narrow, by our tests, and can be under half the real one."]}, "run_times": {"this_property": ["Drawing of randomly displaced supercells: 2 s on 4 vCPUs (AMD EPYC).", "r²SCAN+rVV10 single point, 148 runs: from 8 s (18 atoms, 12 k-points) to 30 s (30 atoms, 9 k-points) on 4 vCPUs (AMD EPYC), summing to 52 min.", "r²SCAN+rVV10 single point, 100 runs: from 7 s (30 atoms, 12 k-points) to 22 s (30 atoms, 32 k-points) on 16 vCPUs (AMD EPYC), summing to 18 min.", "r²SCAN DFPT permittivity and Born charges with their ground state (6 atoms, 200 k-points, 864-point k-mesh for the density and further k-points of its own for the field's response): 77 s on 16 vCPUs (AMD EPYC).", "phono3py and FourPhonon, phonon Boltzmann transport with three-phonon scattering and randomly sampled four-phonon processes, after a fit of force constants to given forces (6 atoms, 2,090 three-phonon q-points): 5.0 min on 16 vCPUs (AMD EPYC).", "Together these used 10 vCPU-hours."]}}